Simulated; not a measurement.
{"title": "A matched pair for the selective deposition of Ru: Ru(tmm)(CO)₃, with AcOH as the inhibitor, on oxidised Mo and on SiO₂", "precursor": "Ru(tmm)(CO)₃ [tricarbonyl(trimethylenemethane)ruthenium]", "inhibitor": "AcOH [acetic acid]", "co-reactant": "H₂ [hydrogen]", "series": ["Selective deposition: Ru(tmm)(CO)₃ [tricarbonyl(trimethylenemethane)ruthenium], after AcOH [acetic acid], on two surfaces. The first is each member in turn, and the second is amorphous SiO₂ with 4.1 OH per nm²", "Selective deposition: Ru(tmm)(CO)₃ [tricarbonyl(trimethylenemethane)ruthenium], after each inhibitor, on two surfaces. The first is amorphous MoO₃ with 4.1 OH per nm² (a model of molybdenum's native oxide), and the second is amorphous SiO₂ with 4.1 OH per nm²"], "method": "Plane-wave PAW DFT, on periodic slabs. Learned potentials quenched any glass and proposed the poses and paths, and r²SCAN+rVV10 refined the lowest, so it gives the structures, bond lengths and charges. The other functionals' energies are single points on those structures, with hybrids only where the slab has a gap. A lower pose or path may exist, and only a few sorts of first reaction were searched. On a layer those were up to three sorts at what is left of the surface, and one attack on the inhibitor.", "known_errors": "Such calculations failed our test of whether they predict a measured selectivity. A kinetic rule, which we fixed beforehand, turned their energies into a call of growth on one surface, on the other, or with no selectivity. It was right for 22 of 50 published cases (44%), where always saying “no selectivity” is right for 25. Of the 25 selective cases it got 6 and had 3 backwards, and it called 9 of the other 25 selective. Where all the functionals agreed it was right for 19 of 38. On 24 further cases it got 11, as does that same guess. This tests the slabs, the energies and that rule together, and says nothing of any one energy's accuracy. The simpler comparisons of rates that are given here weren't tested themselves, and neither they nor the methods' agreement should be read as a forecast of whether or where a film grows. Each surface is one small, ideal patch, which is taken to stay as it is. A rate is that of the most reactive site that was found, however scarce, so a face with few such sites can seem as reactive as one with many. Steps, grain boundaries, dirt, later reactions, the precursor's decomposition in the gas and the growth of nuclei are left out, so a ratio of first steps' rates isn't a film's selectivity. This method's transition states missed our check against measurements: r²SCAN+rVV10 put 18 of 19, mostly of small molecules on silicon and metals, lower against the gas than experiments do, and was off by 0.38 eV on average (76% of their mean size, or 3.7 decades in a rate at 250 °C), and rev-vdW-DF2 by 0.30 eV (59%). A second check judged r²SCAN+rVV10's mean errors by pass marks that we fixed beforehand. Its measurements are mostly of small molecules, and its desorptions mostly of weakly bound ones, near 200 K. The 55 free-energy barriers to desorption from metals were 22% off, mostly too high, which passes, but is no better than guessing one value for all (rev-vdW-DF2 was 30% off, mostly too low, and misses). Without Au and Ag r²SCAN+rVV10's error is 32%, which would miss. The 31 on bare oxides and graphite were 18% off, which passes (rev-vdW-DF2 was 29% off, and misses). The 20 prefactors of desorption were 1.5 decades off, mostly too high, which only just passes, but is no better than guessing one value for all. The 16 free-energy barriers to a first reaction on metals were 26% off, mostly too low, which misses (rev-vdW-DF2 was 26% off, mostly too low, and misses). The 14 free-energy barriers to a layer's decomposition on metals were 51% off, mostly too high, which misses, and is no better than guessing one value for all (rev-vdW-DF2 was 50% off, and misses). The worst was four times too high, in a perfect layer that left its fragments no free site, and 3 more layers gave no value. The 10 chances that a precursor reacts at a collision were 4.2 decades off, too high in 8, which misses, and is no better than guessing one value for all (rev-vdW-DF2 was 4.0 decades off, too high in 8, and misses). About half of those references are our estimates from the dose that saturates a face, whereas the calculation is for its best site. The 12 chances that H₂ or CH₄ reacts at a collision with a metal were 1.6 decades off, too high in 12, which passes (rev-vdW-DF2 was 1.0 decades off, too high in 10, and passes). The 43 full layers' densities were 27% off, which misses. On metals the outcome was right for 42 of 43 molecules that react on heating, and 18 of 27 that leave whole, which misses. Another 5 of its slowest cases hadn't ended. No rate was checked for a precursor of Mo, Ru or Hf, on a native oxide, or for any precursor on a layer. The SiO₂ slab isn't in its lowest form. The values here count from the slab as it was prepared, unless they say otherwise.", "definitions": "Energies are electronic ones, in eV, with no zero-point term. A binding energy, a top and a reaction energy count from the surface and the molecule apart, and are negative where they lie lower. A reaction's top is its highest saddle, or what stands in for one, and its products may lie higher still. Its barrier is that top above the whole molecule's bound state, as it's given. No barrier was searched between that state and the gas or a path's start, so the desorption barrier is taken as the binding's size. A reaction's values are those of the site where its path was followed, and its product may lie lower at another. A table of the fastest reaction's rates takes each method's own fastest at each temperature. But on a layer each reaction's way in from the gas was followed too, and gives the top where it's the harder step. A layer's loss counts from the intact layer, with any co-reactant apart. It's that of one of the better-held molecules, so a weaker one may go sooner, and the last ones later. A method that has no value for it is given r²SCAN+rVV10's in the fates. Those and the uptakes are a freshly dosed layer's, before any co-reactant. A star marks what is bound to the surface, and ·H a molecule or ligand that has taken up a hydrogen.", "rates": {"about": "Rates are by transition-state theory, from each named method's energies on r²SCAN+rVV10's structures, with a value for each temperature. The spread is the range of the methods' logarithms. rev-vdW-DF2 and optB88-vdW are close kin, so their agreement shows little. Gases are ideal, with their translation, rigid rotation, symmetry number and spin. Calculated vibrations are r²SCAN+rVV10's harmonic ones, of the whole molecule and of the surface's light atoms that it engages. A small imaginary one counts as real, and any under 50 cm⁻¹ is raised to that. Estimated vibrations come from a rule of ours, which turns a gas's rigid motions into soft vibrations and is fitted to calculated ones, so their prefactors are only typical ones. On 919 calculated states, most of them outside that fit, it misses the free energy's thermal part by 12% on average (about 13-fold in a rate at 280 °C), and by far more with bulky ligands, so it's shifted to match a like calculated state where there is one. For a bulky precursor that is bonded or reacting on an insulator's layer, that shift instead comes from fits of ours to how tightly its structure is held, made on about 4,000 calculated states. With each face left out in turn, they miss those states' thermal part by 5% on average (about threefold in a rate at 250 °C). They're less sure in the most crowded states, and at a top that is no saddle. Every site is taken to cover 0.2 nm², to match the calculated one, to ignore its neighbours and to trap each molecule that strikes it while it's empty. Desorption follows from that by detailed balance. “At once” marks a constant over kT/h, about 10¹³ s⁻¹, where this theory fails and no spread is given. A reaction's rate is how fast an unreacted site is converted for good, if that were its only reaction. A product can fall back until its by-product leaves, or until a further step uses it up, which is assumed to take a second. Only the time that a site spends unreacted is counted, so a rate can exceed that step's. A layer's group that leaves as a molecule counts as lost only once it's in the gas. The rate includes the wait for a molecule, so it can't exceed the collisions, and methods that all reach that limit may still differ on the barrier. Tunnelling, other conformers and a weakly bound molecule's free gliding are left out, so the spread isn't the whole error. These are single steps on an ideal face, and not rates of growth.", "celsius": [150, 250, 350], "pressures_Pa": {"precursor": 10, "inhibitor": 100, "co-reactant": 100}}, "surfaces": {"oxidised Mo": {"is": "amorphous MoO₃ with 4.1 OH per nm² (a model of molybdenum's native oxide)", "note": "This is one patch of 1.5 nm² of one glass, whose sites differ from each other and from other patches'. It has a hollow about 5 Å deep. All of its Mo is Mo(VI), where a real native oxide has lower oxides and the metal beneath it, which can take or give electrons.", "slab's_band_edges_from_the_vacuum_eV": {"r²SCAN+rVV10": {"highest_filled": -8.36, "lowest_empty": -6.07}, "HSE06-D3(BJ)": {"highest_filled": -9.15, "lowest_empty": -5.84}}}, "SiO₂": {"is": "amorphous SiO₂ with 4.1 OH per nm²", "note": "This is one patch of 1.5 nm² of one glass, whose sites differ from each other and from other patches'. It has strained small rings, and hollows about 5 Å deep.", "its_form_here": "These are the values of another form of the surface, 0.02 eV below the prepared one in r²SCAN+rVV10, to which it relaxed once a molecule was taken off.", "slab's_band_edges_from_the_vacuum_eV": {"r²SCAN+rVV10": {"highest_filled": -7.92, "lowest_empty": -1.73}, "HSE06-D3(BJ)": {"highest_filled": -8.86, "lowest_empty": -1.55}}}}, "precursor_on_the_clean_surfaces": {"oxidised Mo": {"cell": "1.46 nm², 105 atoms before the gas, 1×1 k-points and 540 eV", "doubts": ["Some of these results are doubtful; see the notes after them."], "whole_molecule": {"held_by": "1 hydrogen bond between its O and the face's H", "shortest_distances_Å": {"its O to the face's H": 2.04}, "bader_charge_of_the_bound_molecule_e": 0.03, "binding_energy_eV": {"r²SCAN+rVV10": -0.77, "rev-vdW-DF2": -0.65, "optB88-vdW": -0.91, "HSE06-D3(BJ)": -0.72, "spread": "0.26 eV (34%)"}, "vibrations": "calculated", "desorption": {"log10_prefactor_per_second_at_250_C": 17.3, "log10_rate_constant_per_second": {"r²SCAN+rVV10": [9.4, 10.9, 11.9], "rev-vdW-DF2": [10.8, 12.0, 12.9], "optB88-vdW": [7.7, 9.6, 10.8], "HSE06-D3(BJ)": [10.0, 11.4, 12.4], "spread": [3.1, 2.4, 2.1]}}}, "fastest_reaction_by_r²SCAN+rVV10_at_250_C": {"equation": "O–H* + Ru(tmm)(CO)₃ → O–Ru(CO)₃(tmm·H)*", "doubts": ["Some of these results are doubtful; see the notes after them."], "sort": "addition of the face's O–H to its tmm ligand and its Ru", "lengths_at_its_top_Å": {"O–H, parting": 1.34, "H–C, forming": 1.38, "Ru–O, forming": 3.14}, "bader_charge_of_the_gas's_atoms_at_its_end_e": 0.81, "reaction_energy_eV": {"r²SCAN+rVV10": -1.53, "rev-vdW-DF2": -1.27, "optB88-vdW": -1.55, "HSE06-D3(BJ)": -1.53, "ωB97M-V": -1.63, "spread": "0.36 eV (24%)"}, "vibrations": "calculated", "log10_prefactor_per_second_at_250_C": 12.9, "notes_on_the_results": {"doubts": ["Its reaction energy is that of a lower form of the product, to which no way was calculated."]}}, "other_reactions": [{"equation": "Ru(tmm)(CO)₃ → C₇H₅O₃Ru* + H*, by C–H scission", "r²SCAN+rVV10": {"reaction_energy_eV": -1.22}, "notes_on_the_results": {"doubts": ["No path was found."]}}, {"equation": "Ru(tmm)(CO)₃ → Ru(tmm)(CO)₂* + CO", "doubts": ["Its top is the highest structure on the lowest way through all that DFT's search calculated, and may be no true saddle."], "r²SCAN+rVV10": {"reaction_energy_with_the_by_product_in_the_gas_eV": 0.41}}], "notes_on_the_results": {"doubts": ["D3's coefficients for Mo switch near these structures, by a step of about 0.18 eV for each such atom, so HSE06-D3(BJ)'s values are less sure."]}}, "SiO₂": {"cell": "1.45 nm², 101 atoms before the gas, 1×1 k-points and 540 eV", "whole_molecule": {"held_by": "1 hydrogen bond between its O and the face's H", "shortest_distances_Å": {"its O to the face's H": 2.04}, "bader_charge_of_the_bound_molecule_e": 0.04, "binding_energy_eV": {"r²SCAN+rVV10": -0.86, "rev-vdW-DF2": -0.73, "optB88-vdW": -1.06, "HSE06-D3(BJ)": -0.93, "ωB97M-V": -0.89, "spread": "0.33 eV (38%)"}, "vibrations": "calculated", "desorption": {"log10_prefactor_per_second_at_250_C": 17.6, "log10_rate_constant_per_second": {"r²SCAN+rVV10": [8.8, 10.5, 11.6], "rev-vdW-DF2": [10.3, 12.7], "optB88-vdW": [6.3, 8.5, 9.9], "HSE06-D3(BJ)": [7.9, 9.8, 11.0], "ωB97M-V": [8.4, 10.2, 11.4]}}}, "fastest_reaction_by_r²SCAN+rVV10_at_250_C": {"equation": "O–H* + Ru(tmm)(CO)₃ → O–Ru(CO)₃(tmm·H)*", "doubts": ["Some of these results are doubtful; see the notes after them."], "sort": "addition of the face's O–H to its tmm ligand and its Ru", "lengths_at_its_top_Å": {"O–H, parting": 1.51, "H–C, forming": 1.3, "Ru–O, forming": 3.41}, "bader_charge_of_the_gas's_atoms_at_its_end_e": 0.73, "reaction_energy_eV": {"r²SCAN+rVV10": -1.23, "rev-vdW-DF2": -1.05, "optB88-vdW": -1.39, "HSE06-D3(BJ)": -1.19, "ωB97M-V": -1.33, "spread": "0.34 eV (28%)"}, "vibrations": "calculated", "log10_prefactor_per_second_at_250_C": 12.0, "notes_on_the_results": {"doubts": ["By r²SCAN+rVV10 at 250 °C its product mostly falls back, so its rate rests on the assumed further step, and would be higher if that is quicker.", "Its reaction energy is that of a lower form of the product, to which no way was calculated."]}}, "other_reactions": [{"equation": "Ru(tmm)(CO)₃ → Ru(tmm)(CO)₂* + CO", "doubts": ["Some of these results are doubtful; see the notes after them."], "r²SCAN+rVV10": {"reaction_energy_with_the_by_product_in_the_gas_eV": 0.93}, "notes_on_the_results": {"doubts": ["Its saddle is very loose, or another motion's."]}}]}}, "inhibitor_on_the_clean_surfaces": {"oxidised Mo": {"cell": "1.46 nm², 105 atoms before the gas, 1×1 k-points and 540 eV", "doubts": ["Some of these results are doubtful; see the notes after them."], "whole_molecule": {"held_by": "2 hydrogen bonds between its O and the face's H and 1 hydrogen bond between its H and the face's O", "shortest_distances_Å": {"its O to the face's H": 1.61, "its H to the face's O": 1.65}, "bader_charge_of_the_bound_molecule_e": 0.04, "binding_energy_eV": {"r²SCAN+rVV10": -1.16, "rev-vdW-DF2": -1.04, "optB88-vdW": -1.15, "HSE06-D3(BJ)": -0.92, "ωB97M-V": -1.0, "spread": "0.24 eV (21%)"}, "vibrations": "calculated", "desorption": {"log10_prefactor_per_second_at_250_C": 17.5, "log10_rate_constant_per_second": {"r²SCAN+rVV10": [4.8, 7.3, 8.9], "rev-vdW-DF2": [6.3, 8.5, 9.9], "optB88-vdW": [5.0, 7.4, 9.0], "HSE06-D3(BJ)": [7.6, 9.6, 10.8], "ωB97M-V": [6.8, 8.9, 10.2], "spread": [2.8, 2.3, 1.9]}}}, "fastest_reaction_by_r²SCAN+rVV10_at_250_C": {"equation": "OH* + AcOH → OAc* + H₂O", "doubts": ["Some of these results are doubtful; see the notes after them."], "sort": "condensation of its O–H with the face's O–H group", "lengths_at_its_top_Å": {"O–H, parting": 1.12, "H–O, forming": 1.28, "Mo–O, forming": 2.06}, "desorption_barrier_of_the_by_product_eV": {"r²SCAN+rVV10": 0.59, "rev-vdW-DF2": 0.5, "optB88-vdW": 0.53, "HSE06-D3(BJ)": 0.48, "ωB97M-V": 0.5, "spread": "0.11 eV (19%)"}, "vibrations": "calculated", "log10_prefactor_per_second_at_250_C": 12.2, "notes_on_the_results": {"doubts": ["Another proposed path, which might be lower, came to nothing in DFT."]}}, "other_reactions": [{"equation": "AcOH → OAc* + H*, by O–H scission", "doubts": ["Some of these results are doubtful; see the notes after them."], "r²SCAN+rVV10": {"reaction_energy_eV": -0.59}, "notes_on_the_results": {"doubts": ["At 250 °C its product mostly falls back.", "Another proposed path, which might be lower, came to nothing in DFT."]}}], "notes_on_the_results": {"doubts": ["D3's coefficients for Mo switch near these structures, by a step of about 0.17 eV for each such atom, so HSE06-D3(BJ)'s values are less sure."]}}, "SiO₂": {"cell": "1.45 nm², 101 atoms before the gas, 1×1 k-points and 540 eV", "whole_molecule": {"held_by": "2 hydrogen bonds between its O and the face's H and 1 hydrogen bond between its H and the face's O", "shortest_distances_Å": {"its O to the face's H": 1.74, "its H to the face's O": 1.82}, "bader_charge_of_the_bound_molecule_e": 0.03, "binding_energy_eV": {"r²SCAN+rVV10": -1.1, "rev-vdW-DF2": -1.05, "optB88-vdW": -1.18, "HSE06-D3(BJ)": -1.12, "ωB97M-V": -1.06, "spread": "0.13 eV (12%)"}, "vibrations": "calculated", "desorption": {"log10_prefactor_per_second_at_250_C": 17.8, "log10_rate_constant_per_second": {"r²SCAN+rVV10": [5.9, 8.2, 9.7], "rev-vdW-DF2": [6.5, 8.7, 10.1], "optB88-vdW": [4.9, 7.4, 9.0], "HSE06-D3(BJ)": [5.7, 8.0, 9.6], "ωB97M-V": [6.4, 8.6, 10.0], "spread": [1.6, 1.3, 1.1]}}}, "fastest_reaction_by_r²SCAN+rVV10_at_250_C": {"equation": "OH* + AcOH → OAc* + H₂O", "sort": "condensation of its O–H with the face's O–H group", "lengths_at_its_top_Å": {"O–H, parting": 1.17, "Si–O, parting": 1.78, "H–O, forming": 1.22, "Si–O, forming": 1.84}, "the_same_with_the_product_settled_to_a_lower_form_which_the_rates_do_not_use_eV": {"r²SCAN+rVV10": -0.14, "rev-vdW-DF2": -0.14, "optB88-vdW": -0.2, "HSE06-D3(BJ)": -0.17, "ωB97M-V": -0.16, "spread": "0.06 eV (43%)"}, "desorption_barrier_of_the_by_product_eV": {"r²SCAN+rVV10": 0.55, "rev-vdW-DF2": 0.53, "optB88-vdW": 0.59, "HSE06-D3(BJ)": 0.54, "ωB97M-V": 0.48, "spread": "0.11 eV (20%)"}, "vibrations": "calculated", "log10_prefactor_per_second_at_250_C": 12.2}, "other_reactions": [{"equation": "AcOH → OAc* + H*, by O–H scission, opening one of the face's Si–O bonds", "doubts": ["Its top is the highest structure on the lowest way through all that DFT's search calculated, and may be no true saddle.", "Some of these results are doubtful; see the notes after them."], "r²SCAN+rVV10": {"reaction_energy_eV": -0.92}, "notes_on_the_results": {"doubts": ["At 250 °C its product mostly falls back.", "Its top has no imaginary vibration among the atoms that were moved, so it's very flat, or needs more of the face to move."]}}]}}, "inhibitor_layers": {"oxidised Mo": {"form": "a layer of C₂H₃O₂ from AcOH, held by O–Mo and C–Mo bonds, in place of some of the face's OH (AcOH + OH* → C₂H₃O₂* + H₂O)", "doubts": ["Some of these results are doubtful; see the notes after them."], "molecules_in_the_cell": 6, "molecules_per_nm2": 4.1, "height_Å": 1.6, "bonds_to_the_face": {"C–Mo": {"for_each_molecule": 0.3, "mean_Å": 2.57}, "O–Mo": {"for_each_molecule": 2.0, "mean_Å": 2.15}}, "share_of_the_face_hidden_from_above": 0.68, "widest_opening_from_above_Å": 3.6, "energy_of_adding_the_first_eV": {"r²SCAN+rVV10": -0.12, "rev-vdW-DF2": -0.08, "optB88-vdW": -0.16, "HSE06-D3(BJ)": -0.12, "ωB97M-V": -0.06, "spread": "0.10 eV (83%)"}, "loss_by_H₂": {"equation": "C₂H₃O₂* + H₂ → AcOH + H*", "doubts": ["An estimate of a top's vibrations is raised by 0.15 eV at 500 K, which is the median excess of the calculated ones in like losses.", "Some of these results are doubtful; see the notes after them."], "reaction_energy_with_the_by_product_in_the_gas_eV": {"r²SCAN+rVV10": 1.06, "rev-vdW-DF2": 0.89, "optB88-vdW": 1.08, "HSE06-D3(BJ)": 0.45, "ωB97M-V": 0.78, "spread": "0.63 eV (59%)"}, "vibrations": "calculated and estimated", "log10_rate_per_molecule_per_second": {"r²SCAN+rVV10": [-12.6, -9.5, -7.4], "rev-vdW-DF2": [-14.2, -10.9, -8.5], "optB88-vdW": [-13.5, -10.3, -8.1], "HSE06-D3(BJ)": [-8.9, -6.5, -4.9], "ωB97M-V": [-13.3, -10.1, -7.9], "spread": [5.3, 4.4, 3.6]}, "notes_on_the_results": {"doubts": ["A constrained structure stands in for its transition state, so its rate is rough.", "D3's coefficients for Mo switch near these structures, by a step of about 0.17 eV for each such atom, so HSE06-D3(BJ)'s values are less sure.", "The layer is crowded, in that its weakest molecule gains 0.6 eV less than a lone one in r²SCAN+rVV10. Any one molecule's loss can relieve that, so a fast loss may only thin the layer."]}}, "notes_on_the_results": {"doubts": ["At 200 °C, with the inhibitor at 100 Pa and what it gives off at 0.1 Pa, this layer's free energy is about 0.5 eV a cell above that of a layer of 2 molecules, by r²SCAN+rVV10 and a lone molecule's thermal terms. So it would fill only with more of the inhibitor, or less of that gas.", "D3's coefficients for Mo switch near these structures, by a step of about 0.17 eV for each such atom, so HSE06-D3(BJ)'s values are less sure."]}}, "SiO₂": {"form": "a layer of C₂H₃O₂ from AcOH, held by O–Si bonds, in place of some of the face's OH (AcOH + OH* → C₂H₃O₂* + H₂O)", "molecules_in_the_cell": 5, "height_Å": 2.2, "bonds_to_the_face": {"O–Si": {"for_each_molecule": 1.0, "mean_Å": 1.65}}, "hydrogen_bonds": {"the face's O–H to its O": {"for_each_molecule": 0.2, "mean_Å": 1.73}}, "share_of_the_face_hidden_from_above": 0.6, "widest_opening_from_above_Å": 4.5, "widest_opening_with_one_missing_Å": 7.0, "face's_protons_left_in_the_cell": {"O–H": 1}, "energy_of_adding_the_first_eV": {"r²SCAN+rVV10": -0.14, "rev-vdW-DF2": -0.14, "optB88-vdW": -0.2, "HSE06-D3(BJ)": -0.17, "ωB97M-V": -0.16, "spread": "0.06 eV (43%)"}, "loss_by_heat": {"equation": "C₂H₃O₂* + H* → AcOH", "doubts": ["Some of these results are doubtful; see the notes after them."], "reaction_energy_with_the_by_product_in_the_gas_eV": {"r²SCAN+rVV10": 1.58, "rev-vdW-DF2": 1.35, "optB88-vdW": 1.54, "HSE06-D3(BJ)": 1.57, "ωB97M-V": 1.6, "spread": "0.25 eV (16%)"}, "vibrations": "calculated", "log10_rate_per_molecule_per_second": {"r²SCAN+rVV10": [0.2, 3.3, 5.2], "rev-vdW-DF2": [2.6, 4.8, 6.3], "optB88-vdW": [0.8, 3.9, 5.8], "HSE06-D3(BJ)": [0.0, 2.8, 4.6], "ωB97M-V": [0.0, 3.3, 5.2], "spread": [2.6, 2.0, 1.7]}, "notes_on_the_results": {"doubts": ["The step C₂H₃O₂* + H* → AcOH uses up a cell's 1 remaining acidic H, so by itself it can take at most 1 of its 5 molecules, and only thins the layer.", "The layer is crowded, in that its weakest molecule gains 0.3 eV less than a lone one in r²SCAN+rVV10. Any one molecule's loss can relieve that, so a fast loss may only thin the layer."]}}, "loss_by_H₂": {"equation": "C₂H₃O₂* + H₂ → AcOH + H*", "doubts": ["Some of these results are doubtful; see the notes after them."], "reaction_energy_with_the_by_product_in_the_gas_eV": {"r²SCAN+rVV10": 1.15, "rev-vdW-DF2": 1.04, "optB88-vdW": 1.22, "HSE06-D3(BJ)": 1.04, "ωB97M-V": 1.14, "spread": "0.18 eV (16%)"}, "vibrations": "calculated", "log10_rate_per_molecule_per_second": {"r²SCAN+rVV10": [-16.6, -12.8, -10.3], "rev-vdW-DF2": [-16.5, -12.8, -10.2], "optB88-vdW": [-17.3, -13.4, -10.8], "HSE06-D3(BJ)": [-16.8, -13.0, -10.4], "ωB97M-V": [-18.7, -14.5]}, "notes_on_the_results": {"doubts": ["The layer is crowded, in that its weakest molecule gains 0.3 eV less than a lone one in r²SCAN+rVV10. Any one molecule's loss can relieve that, so a fast loss may only thin the layer."]}}}}, "precursor_on_a_full_layer": {"oxidised Mo": {"cell": "1.46 nm², with 135 atoms in the slab and its layer, 1×1 k-points and a cutoff of 540 eV", "doubts": ["Some of these results are doubtful; see the notes after them."], "not_searched": ["The layer leaves no site for addition of the face's O–H to its tmm ligand and its Ru.", "The clean face's reaction Ru(tmm)(CO)₃ → C₇H₅O₃Ru* + H*, by C–H scission wasn't searched here."], "whole_molecule": {"held_by": "no bond or hydrogen bond, going by distances", "shortest_distances_Å": {"its H to the face's O": 2.37}, "height_of_its_Ru_above_the_undisturbed_layer's_highest_heavy_atom_Å": 0.9, "bader_charge_of_the_bound_molecule_e": 0.02, "binding_energy_eV": {"r²SCAN+rVV10": -0.61, "rev-vdW-DF2": -0.46, "optB88-vdW": -0.75, "HSE06-D3(BJ)": -0.59, "spread": "0.29 eV (48%)"}, "vibrations": "estimated", "desorption": {"log10_prefactor_per_second_at_250_C": 17.6, "log10_rate_constant_per_second": {"r²SCAN+rVV10": [11.6, 12.8, "at once"], "rev-vdW-DF2": ["at once", "at once", "at once"], "optB88-vdW": [10.0, 11.5, 12.4], "HSE06-D3(BJ)": [11.9, 13.0, "at once"]}}}, "notes_on_the_results": {"doubts": ["The search met a form of the layer that lies 0.17 eV below the one that it was given, and its energies count from that.", "D3's coefficients for Mo switch near these structures, by a step of about 0.17 eV for each such atom, so HSE06-D3(BJ)'s values are less sure."]}}, "SiO₂": {"note": "These take the layer as given, though r²SCAN+rVV10 doesn't show it to stay at 150 or 250 or 350 °C.", "cell": "1.45 nm², with 126 atoms in the slab and its layer, 1×1 k-points and a cutoff of 540 eV", "whole_molecule": {"held_by": "no bond or hydrogen bond, going by distances", "shortest_distances_Å": {"its C to an inhibitor's O": 3.03}, "height_of_its_Ru_above_the_undisturbed_layer's_highest_heavy_atom_Å": 0.7, "bader_charge_of_the_bound_molecule_e": 0.01, "binding_energy_eV": {"r²SCAN+rVV10": -0.61, "rev-vdW-DF2": -0.54, "optB88-vdW": -0.8, "HSE06-D3(BJ)": -0.64, "ωB97M-V": -0.66, "spread": "0.26 eV (43%)"}, "vibrations": "estimated", "desorption": {"log10_prefactor_per_second_at_250_C": 17.6, "log10_rate_constant_per_second": {"r²SCAN+rVV10": [11.6, 12.8, "at once"], "rev-vdW-DF2": [12.5, "at once", "at once"], "optB88-vdW": [9.4, 12.0], "HSE06-D3(BJ)": [11.2, 12.4, "at once"], "ωB97M-V": [12.3, "at once"]}}}, "fastest_reaction_by_r²SCAN+rVV10_at_250_C": {"equation": "[C₂H₃O₂]* + Ru(tmm)(CO)₃ → [C₂H₃O₂]Ru(tmm)(CO)₂* + CO, where the inhibitor's group is in square brackets", "doubts": ["Some of these results are doubtful; see the notes after them."], "sort": "an attack at a lone pair of the inhibitor's O", "lengths_at_its_top_Å": {"Ru–C, parting": 2.78, "Ru–O, forming": 2.63}, "reaction_energy_with_the_by_product_in_the_gas_eV": {"r²SCAN+rVV10": 0.91, "rev-vdW-DF2": 0.96, "optB88-vdW": 0.74, "HSE06-D3(BJ)": 0.88, "ωB97M-V": 0.65, "spread": "0.31 eV (34%)"}, "desorption_barrier_of_the_by_product_eV": {"r²SCAN+rVV10": 0.15, "rev-vdW-DF2": 0.15, "optB88-vdW": 0.23, "HSE06-D3(BJ)": 0.18, "ωB97M-V": 0.17, "spread": "0.08 eV (53%)"}, "vibrations": "estimated", "log10_prefactor_per_second_at_250_C": 13.5, "notes_on_the_results": {"doubts": ["Its saddle wasn't followed down to the reactants and the products."]}}, "other_reactions": [{"equation": "O–H* + Ru(tmm)(CO)₃ → O–Ru(CO)₃(tmm·H)*", "doubts": ["Some of these results are doubtful; see the notes after them."], "notes_on_the_results": {"doubts": ["At 250 °C its product mostly falls back.", "Its saddle wasn't followed down to the reactants and the products.", "Other bonds changed too, or an inhibitor was pushed up, and the energies include that."]}}]}}, "precursor_on_a_layer_with_one_molecule_missing": {"oxidised Mo": {"cell": "1.46 nm², with 130 atoms in the slab and its layer, 1×1 k-points and a cutoff of 540 eV", "doubts": ["Some of these results are doubtful; see the notes after them."], "not_searched": ["The clean face's reaction Ru(tmm)(CO)₃ → C₇H₅O₃Ru* + H*, by C–H scission wasn't searched here."], "whole_molecule": {"held_by": "no bond or hydrogen bond, going by distances", "shortest_distances_Å": {"its H to the face's O": 2.37}, "height_of_its_Ru_above_the_undisturbed_layer's_highest_heavy_atom_Å": 1.2, "bader_charge_of_the_bound_molecule_e": 0.02, "binding_energy_eV": {"r²SCAN+rVV10": -0.57, "rev-vdW-DF2": -0.47, "optB88-vdW": -0.71, "HSE06-D3(BJ)": -0.58, "spread": "0.24 eV (42%)"}, "vibrations": "estimated", "desorption": {"log10_rate_constant_per_second": {"r²SCAN+rVV10": [12.0, "at once", "at once"], "rev-vdW-DF2": ["at once", "at once", "at once"], "optB88-vdW": [10.4, 11.8, 12.7], "HSE06-D3(BJ)": [12.0, "at once", "at once"]}}}, "other_reactions": [{"equation": "[C₂H₃O₂]* + Ru(tmm)(CO)₃ → [C₂H₃O₂]Ru(tmm)(CO)₂* + CO, where the inhibitor's group is in square brackets", "doubts": ["Some of these results are doubtful; see the notes after them."], "r²SCAN+rVV10": {"reaction_energy_with_the_by_product_in_the_gas_eV": 0.94}, "notes_on_the_results": {"doubts": ["Its saddle wasn't followed down to the reactants and the products.", "The search met a form of the layer that lies 0.23 eV below the one that it was given, and its energies count from that."]}}], "notes_on_the_results": {"doubts": ["The search met a form of the layer that lies 0.23 eV below the one that it was given, and its energies count from that.", "D3's coefficients for Mo switch near these structures, by a step of about 0.17 eV for each such atom, so HSE06-D3(BJ)'s values are less sure."]}}, "SiO₂": {"note": "These take the layer as given, though r²SCAN+rVV10 doesn't show it to stay at 150 or 250 or 350 °C.", "cell": "1.45 nm², with 121 atoms in the slab and its layer, 1×1 k-points and a cutoff of 540 eV", "whole_molecule": {"held_by": "no bond or hydrogen bond, going by distances", "shortest_distances_Å": {"its O to an inhibitor's C": 2.84}, "height_of_its_Ru_above_the_undisturbed_layer's_highest_heavy_atom_Å": 0.1, "bader_charge_of_the_bound_molecule_e": 0.0, "binding_energy_eV": {"r²SCAN+rVV10": -0.65, "rev-vdW-DF2": -0.53, "optB88-vdW": -0.79, "HSE06-D3(BJ)": -0.65, "ωB97M-V": -0.69, "spread": "0.26 eV (40%)"}, "vibrations": "estimated", "desorption": {"log10_prefactor_per_second_at_250_C": 17.6, "log10_rate_constant_per_second": {"r²SCAN+rVV10": [11.2, 12.4, "at once"], "rev-vdW-DF2": [12.6, "at once", "at once"], "optB88-vdW": [9.5, 11.0, 12.1], "HSE06-D3(BJ)": [11.1, 12.4, "at once"], "ωB97M-V": [10.6, 12.0, 12.9], "spread": [3.1, null, null]}}}, "fastest_reaction_by_r²SCAN+rVV10_at_250_C": {"equation": "O–H* + Ru(tmm)(CO)₃ → O–Ru(CO)₃(tmm·H)*", "doubts": ["Some of these results are doubtful; see the notes after them."], "sort": "addition of the face's O–H to its tmm ligand and its Ru", "lengths_at_its_top_Å": {"O–H, parting": 1.6, "H–C, forming": 1.23, "Ru–O, forming": 2.99}, "vibrations": "calculated and estimated", "log10_prefactor_per_second_at_250_C": 12.5, "notes_on_the_results": {"doubts": ["By r²SCAN+rVV10 at 250 °C its product mostly falls back, so its rate rests on the assumed further step, and would be higher if that is quicker."]}}, "other_reactions": [{"equation": "Ru(tmm)(CO)₃ → Ru(tmm)(CO)₂* + CO", "r²SCAN+rVV10": {"reaction_energy_with_the_by_product_in_the_gas_eV": 1.31}}, {"equation": "[C₂H₃O₂]* + Ru(tmm)(CO)₃ → [C₂H₃O₂]Ru(tmm)(CO)₂* + CO, where the inhibitor's group is in square brackets", "doubts": ["Some of these results are doubtful; see the notes after them."], "r²SCAN+rVV10": {"reaction_energy_with_the_by_product_in_the_gas_eV": 0.98}, "notes_on_the_results": {"doubts": ["Its saddle wasn't followed down to the reactants and the products."]}}]}}, "comparison": {"about": "These are calculated steps on ideal slabs, and no forecast of whether or where a film grows, even where the methods agree. A rule that we built on such steps called 22 of 50 published cases of selective deposition rightly (44%), where always saying “no selectivity” gets 25. What follows comes from the same states as the rates above. The precursor's uptake is how often an empty site gains it for at least a second. Where the bound molecule stays that long, every collision is assumed to count, less any that a calculated saddle before that state turns back. Otherwise it's the collisions times the chance of its likeliest reaction that leaves its central atom there. It has a range where a product can fall back or carry that atom off, or where the whole molecule, if it ignored its neighbours, would fill most sites but leaves within a second, as the further step that uses that state up takes a second or no time. Where r²SCAN+rVV10 has a by-product leave within that second, its calculated exit is the further step, and gives no range. By our own criterion the inhibitor stays where a lone molecule takes the layer's form within 100 s at 100 Pa, and then can't return to the gas within a second. A form that loses an H to a metal, or an acidic one to a bare metallic nitride's N or a metal's adsorbed O (whose hop to the metal is assumed), stays instead unless it's over 0.2 eV uphill in free energy, with that H adsorbed or gone as H₂ at 0.1 Pa, and always where we lack the H's energy. The layer is then taken to be complete, unless heat removes one of its molecules, or takes one over the top of a scission on a metal (other than a β hydrogen's), within a second, which may only thin it, and the precursor then has no rate. Nor has it where a form that wouldn't last crosses such a top, or loses one of two fragments other than H, sooner than it returns to the gas. Otherwise, where no form stays the surface is taken to be clean, though a few molecules may still break there, and where only another form does, whose layer wasn't calculated, the precursor has no rate. A layer is full by our own cut-off on what a further molecule gains, and a missing molecule's site is as it was before the inhibitor came. Further bonds, cross-links and reactions of a molecule's leftover ligands are left out, and only a few sorts of loss were searched. A form that has given off a by-product is assumed not to return, though on a hydroxylated oxide it might, by taking a neighbouring OH's proton.", "the_inhibitor's_fate": {"oxidised Mo": {"note": "These leave out its decomposition, which has no calculated rate.", "r²SCAN+rVV10": ["stays but may not fill its layer", "stays but may not fill its layer", "stays but may not fill its layer"], "rev-vdW-DF2": ["stays but may not fill its layer", "stays but may not fill its layer", "stays but may not fill its layer"], "optB88-vdW": ["stays but may not fill its layer", "stays but may not fill its layer", "stays but may not fill its layer"], "HSE06-D3(BJ)": ["stays but may not fill its layer", "stays but may not fill its layer", "stays but may not fill its layer"], "ωB97M-V": ["stays but may not fill its layer", "stays but may not fill its layer", "stays but may not fill its layer"]}, "SiO₂": {"r²SCAN+rVV10": ["is thinned by heat", "is thinned by heat", "is thinned by heat"], "rev-vdW-DF2": ["is thinned by heat", "is thinned by heat", "is thinned by heat"], "optB88-vdW": ["is thinned by heat", "is thinned by heat", "is thinned by heat"], "HSE06-D3(BJ)": ["stays", "is thinned by heat", "is thinned by heat"], "ωB97M-V": ["is thinned by heat", "is thinned by heat", "is thinned by heat"]}}, "log10_of_the_precursor's_uptake_on_oxidised Mo_over_that_on_SiO₂": {"without the inhibitor": {"r²SCAN+rVV10": [2.4, 2.9, "0.5 to 4.7"], "rev-vdW-DF2": [1.7, "0.9 to 2.7", "-1.0 to 5.1"], "optB88-vdW": [-0.1, "0.0 to 1.7", "-1.5 to 3.8"], "HSE06-D3(BJ)": [2.7, "2.1 to 3.6", "0.1 to 5.5"], "spread": [2.8, 2.9, 2.0]}}, "at_250_C": {"the inhibitor": "By r²SCAN+rVV10, on oxidised Mo the inhibitor stays but may not fill its layer, and on SiO₂ it is thinned by heat. On oxidised Mo the full layer's free energy is about 0.4 eV a cell above that of 2 of its 6 molecules, with its by-product at 0.1 Pa, so it may not fill. On oxidised Mo no rate is given for the layer's loss by heat. On SiO₂ heat removes a better-held molecule of the layer in about 10^-3 s (C₂H₃O₂* + H* → AcOH, +1.6 eV), but that uses up the acidic H, and so only thins it. What that leaves can differ from the calculated gap.", "without the inhibitor": "By r²SCAN+rVV10, on oxidised Mo the precursor is taken up by reacting (O–H* + Ru(tmm)(CO)₃ → O–Ru(CO)₃(tmm·H)*), at about 10^-1 s⁻¹. On oxidised Mo a reaction whose path wasn't found could be faster. On SiO₂ the precursor is taken up by reacting (O–H* + Ru(tmm)(CO)₃ → O–Ru(CO)₃(tmm·H)*), at about 10^-4 s⁻¹. Its calculated uptake is at least tenfold faster on oxidised Mo by r²SCAN+rVV10 and HSE06-D3(BJ), but left undecided between the two by rev-vdW-DF2 and optB88-vdW."}}}